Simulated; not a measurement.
{"formula": "Na2Ca2(CO3)3", "space_group": "Amm2", "property": "large polarons", "method": {"name": "r²SCAN, by Fröhlich's model and Feynman's solution of it, from the band masses, the Born charges and the vibrations at Γ", "program": "dft", "known_error": "In our tests on six simple semiconductors and halides, the electrons' coupling lay within 20% of the value that follows from measurements in five (listed by Devreese, arXiv:cond-mat/0004497) and was half of it in CuCl (whose measured phonon we took from memory), and holes, edges of d or f bands and compounds of Pb, Bi or Po weren't tested."}, "notes": ["Masses are in electron masses, at the polar phonons' energy from each band edge, and α is the Fröhlich coupling. The model leaves out short-range forces, which can trap a carrier whatever its α.", "The remaining notes are on the crystal's structure and ground state.", "The gap in r²SCAN is typically 20 to 30% too narrow, by our tests."], "caution": "Some of these results are doubtful; see the notes after them.", "structure": {"cell": {"a": 4.945, "b": 11.005, "c": 7.072}, "sites": [["Na", "2a", 0, 0, 0], ["Na", "2b", 0.5, 0, 0.3114], ["Ca", "4d", 0, 0.2162, 0.3846], ["C", "2a", 0, 0, 0.6123], ["C", "4e", 0.5, 0.2051, 0.0576], ["O", "2a", 0, 0, 0.4273], ["O", "4d", 0, 0.1018, 0.6992], ["O", "4e", 0.5, 0.1957, 0.4636], ["O", "8f", 0.2735, 0.1547, 0.1023]], "relaxed_in": "r²SCAN", "starting_structure": "a measured one from the Crystallography Open Database"}, "values": {"electron_frohlich_coupling": 3.66, "electron_polaron_binding_meV": 220, "electron_polaron_mass_m_e": 1.7, "hole_frohlich_coupling": 7.4, "hole_polaron_binding_meV": null, "hole_polaron_mass_m_e": null, "mean_longitudinal_polar_phonon_meV": 57}, "ground_state": {"method": "r²SCAN", "program": "dft", "energy_above_hull_meV_per_atom": 0, "magnetic_order": "none"}, "notes_on_the_results": {"notes": ["ε∞ is 2.46 and ε₀ is 6.95, and 1/ε∞ − 1/ε₀, as a mean over directions, is 0.261. The longitudinal polar modes that screen most lie between 35 and 193 meV. One mean stands for them only roughly.", "Electrons, at Γ: the conductivity mass is 0.75, and α uses ⟨√m⟩² = 0.75. Summed over the polar modes, α is 3.66, and with a mean phonon of 57 meV the length √(ħ/2mω) is 9.4 Å. The polaron is bound by 220 meV, and its mass is 1.7.", "Holes, at Γ: the conductivity mass is 2.8, and α uses ⟨√m⟩² = 3.1. Summed over the polar modes, α is 7.40, and with a mean phonon of 57 meV the length √(ħ/2mω) is 4.6 Å. The polaron is bound by 500 meV, and its mass is 140. With the band's anisotropy, the coupling is taken to add to the polaron's mass as α = 8.70 would in a round band. By direction and band, the masses run from about 1.5 to 6.1 or more, so one mass stands for them only roughly. The polaron's binding and mass count as no value, since so strongly coupled a carrier may well trap itself and hop, which a large polaron's model doesn't describe."]}, "run_times": {"this_property": ["r²SCAN DFPT Γ-point phonons, permittivity and Born charges with their ground state (16 atoms, 48 k-points, further k-points of its own for the field's response): 28 s on 16 vCPUs (AMD EPYC).", "r²SCAN single point with band energies (16 atoms, 48 k-points, bands at 56 k-points): 14 s on 4 vCPUs (AMD EPYC).", "Together these used 8.4 vCPU-minutes."]}}